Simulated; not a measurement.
{"formula": "Sr3In3Ga8", "space_group": "Immm", "property": "relaxed structure and formation energy", "method": {"name": "r²SCAN", "program": "dft", "known_error": "On alloys and other crystals with few anions or none in our tests, it missed measured formation enthalpies by 0.05 eV per atom and volumes by 1.5% on average. Its competing phases and elements may have used any of our builds. Put on one zero, their energies agreed within 0.13 meV per atom in nine of ten, but about one magnetic run in fifty ended in another state."}, "notes": ["A learned potential took the relaxation's first steps, and DFT finished it. No distortion of lower symmetry was looked for, except any that an order of spins or orbitals brings, so the crystal may be unstable against one.", "The hull is built from a list of measured and predicted phases of these elements, in the same method. Most of those were relaxed by a learned potential and then loosely by DFT, which in a few left the potential's cell as it was.", "The states at the Fermi level are averaged over about 0.1 eV.", "A label such as Sr1 counts that element's sites, in the structure's order.", "The formation energy is relative to fcc Sr (ferromagnetic in r²SCAN, unlike the real metal; the moments lower that metal by about 8 meV per Sr atom), tetragonal In and α-Ga.", "Our list of phases has no other structure of this formula, so none was compared."], "values": {"formation_energy_eV_per_atom": -0.421, "energy_above_hull_meV_per_atom": 61, "cohesive_energy_eV_per_atom": 2.94, "band_gap_eV": 0.0, "states_at_fermi_level_per_eV_per_atom": 0.31, "unenhanced_sommerfeld_coefficient_mJ_per_K2_per_mol_of_atoms": 0.72, "density_g_per_cm3": 5.99, "volume_Å3_per_atom": 23.09, "magnetic_order": "none", "dimensions_of_bonding": 3, "is_polar": false, "nearest_neighbours_Å": {"Ga–Ga": 2.6, "In–Ga": 2.82, "In–In": 3.16, "Sr–Ga": 3.3}, "neighbours": {"Sr1": "12 Ga (8 at 3.48 and 4 at 3.54 Å) and 4 In at 3.65 Å", "Sr2": "10 Ga (4 at 3.30, 4 at 3.31 and 2 at 3.46 Å) and 4 In at 3.47 Å", "In1": "4 In at 3.16 Å, 4 Ga at 3.30 Å and 4 Sr at 3.47 Å [cuboctahedron]", "In2": "6 Ga (2 at 2.82 and 4 at 3.19 Å, the nearest two 111° apart), 2 In at 3.16 Å and 4 Sr (2 at 3.47 and 2 at 3.65 Å) [distorted cuboctahedron]", "Ga1": "3 Ga (2 at 2.65 and 1 at 2.70 Å), 3 In (2 at 3.19 and 1 at 3.30 Å) and 4 Sr (2 at 3.30, 1 at 3.46 and 1 at 3.54 Å) [2 more Ga at 3.39 Å]", "Ga2": "4 Ga (1 at 2.60, 2 at 2.65 and 1 at 2.70 Å), 1 In at 2.82 Å and 4 Sr (2 at 3.31 and 2 at 3.48 Å)"}, "lowest_mixture_of_other_formulas": [{"formula": "SrGa4", "space_group": "I4/mmm", "share_of_atoms": 0.714, "formation_energy_eV_per_atom": -0.479, "structure_is_from": "the Materials Project"}, {"formula": "SrIn4", "space_group": "I4/mmm", "share_of_atoms": 0.179, "formation_energy_eV_per_atom": -0.407, "structure_is_from": "the Materials Project"}, {"formula": "SrIn2", "space_group": "P6_3/mmc", "share_of_atoms": 0.107, "formation_energy_eV_per_atom": -0.621, "structure_is_from": "the Materials Project"}], "energy_above_that_mixture_meV_per_atom": 61}, "structure": {"cell": {"a": 4.474, "b": 10.234, "c": 14.116}, "sites": [["Sr", "2a", 0, 0, 0], ["Sr", "4i", 0, 0, 0.3117], ["In", "2d", 0.5, 0, 0.5], ["In", "4h", 0, 0.2182, 0.5], ["Ga", "8l", 0, 0.2659, 0.1604], ["Ga", "8l", 0, 0.3731, 0.3351]], "relaxed_in": "r²SCAN", "before_relaxation": {"source": "a calculated one from the Alexandria database", "space_group": "Immm", "cell": {"a": 4.502, "b": 10.503, "c": 14.122}, "sites": [["Sr", "2a", 0, 0, 0], ["Sr", "4i", 0, 0, 0.3119], ["In", "2d", 0.5, 0, 0.5], ["In", "4h", 0, 0.2184, 0.5], ["Ga", "8l", 0, 0.2658, 0.1597], ["Ga", "8l", 0, 0.3745, 0.3355]]}}, "notes_on_the_results": {"notes": ["No moments survive from a start with parallel spins."]}, "run_times": {"relaxation_and_ground_state": ["The learned potential PET-MAD, first guess at the structure, which DFT may not use (14 atoms): 10 s on 4 vCPUs (Intel Xeon).", "r²SCAN single point, 2 runs (14 atoms): 18 s (135 k-points, light settings) and 21 s (45 k-points, spin-polarised) on 4 vCPUs (AMD EPYC).", "r²SCAN single point, 2 runs (14 atoms): 9 s (135 k-points, spin-polarised, light settings) and 10 s (288 k-points) on 16 vCPUs (AMD EPYC).", "r²SCAN relaxation, 2 runs (14 atoms, 5 steps): 10 s (135 k-points) and 18 s (288 k-points) on 16 vCPUs (AMD EPYC).", "r²SCAN single point with band energies (14 atoms, 135 k-points, bands at 148 k-points): 30 s on 16 vCPUs (AMD EPYC).", "Together these used 24 vCPU-minutes."]}}